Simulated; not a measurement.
{"formula": "CsRbMoS4", "space_group": "P2_1/m", "property": "relaxed structure and formation energy", "method": {"name": "r²SCAN+rVV10", "program": "dft"}, "notes": ["A learned potential took the relaxation's first steps, and DFT finished it. No distortion of lower symmetry was looked for, except any that an order of spins or orbitals brings, so the crystal may be unstable against one.", "The hull is built from a list of measured and predicted phases of these elements, in the same method. Most of those were relaxed by a learned potential and then loosely by DFT, which in a few left the potential's cell as it was.", "In our tests the cohesive energies of 22 transition metals missed by 0.4 eV per atom on average, and a compound carries its elements' errors in proportion.", "A label such as S1 counts that element's sites, in the structure's order.", "The formation energy is relative to bcc Cs, bcc Rb, bcc Mo and orthorhombic S₈.", "Our list of phases has no other structure of this formula, so none was compared.", "The gap in r²SCAN+rVV10 is typically 20 to 30% too narrow, by our tests."], "structure": {"cell": {"a": 6.658, "b": 7.036, "c": 9.823, "beta": 108.25}, "sites": [["Cs", "2e", 0.2714, 0.25, 0.3877], ["Rb", "2e", 0.6922, 0.25, 0.9885], ["Mo", "2e", 0.1141, 0.25, 0.7722], ["S", "2e", 0.1952, 0.25, 0.0081], ["S", "2e", 0.7706, 0.25, 0.6732], ["S", "4f", 0.2496, -0.0013, 0.7047]], "relaxed_in": "r²SCAN+rVV10", "before_relaxation": {"source": "a calculated one from the Alexandria database", "space_group": "P2_1/m", "cell": {"a": 6.99, "b": 7.205, "c": 10.285, "beta": 109.8}, "sites": [["Cs", "2e", 0.2481, 0.25, 0.4026], ["Rb", "2e", 0.6907, 0.25, 0.9827], ["Mo", "2e", 0.1073, 0.25, 0.7806], ["S", "2e", 0.1904, 0.25, 0.0083], ["S", "2e", 0.7738, 0.25, 0.6794], ["S", "4f", 0.2381, 0.0032, 0.7168]]}}, "values": {"formation_energy_eV_per_atom": -1.158, "energy_above_hull_meV_per_atom": 5, "cohesive_energy_eV_per_atom": 4.0, "band_gap_eV": 1.98, "gap_is_direct": false, "least_direct_gap_eV": 2.01, "density_g_per_cm3": 3.36, "volume_Å3_per_atom": 31.22, "magnetic_order": "none", "dimensions_of_bonding": 3, "is_polar": false, "nearest_neighbours_Å": {"Mo–S": 2.18, "Rb–S": 3.29, "Cs–S": 3.57}, "neighbours": {"Cs": "10 S at 3.57 to 3.98 Å", "Rb": "9 S at 3.29 to 3.80 Å and 1 Mo at 3.77 Å", "Mo": "4 S (2 at 2.18, 1 at 2.19 and 1 at 2.21 Å) [MoS₄ tetrahedron]", "S1": "1 Mo at 2.21 Å, 4 Rb (1 at 3.29, 1 at 3.37 and 2 at 3.60 Å) and 1 Cs at 3.60 Å", "S2": "1 Mo at 2.19 Å, 1 Rb at 3.30 Å and 3 Cs (2 at 3.57 and 1 at 3.62 Å)", "S3": "1 Mo at 2.18 Å, 2 Rb at 3.40 and 3.80 Å and 3 Cs (1 at 3.62, 1 at 3.73 and 1 at 3.98 Å)"}, "lowest_mixture_of_other_formulas": [{"formula": "Cs2MoS4", "space_group": "Pnma", "share_of_atoms": 0.5, "formation_energy_eV_per_atom": -1.189, "structure_is_from": "the Materials Project"}, {"formula": "Rb2MoS4", "space_group": "Pnma", "share_of_atoms": 0.5, "formation_energy_eV_per_atom": -1.137, "structure_is_from": "the Materials Project"}], "energy_above_that_mixture_meV_per_atom": 5}, "notes_on_the_results": {"notes": ["No moments survive from a start with parallel spins.", "The band gap is indirect, from the zone-boundary point k = (0.5, 0, −0.5) to a point near k = (0.25, 0, 0.03). The least direct gap lies at a point near k = (0.44, 0, −0.05). Here k is in the reciprocal axes of the conventional cell."], "on_the_method": {"known_error": "On compounds with a large volume per atom in our tests, it missed measured formation enthalpies by 0.06 eV per atom and volumes by 1.7% on average. Its competing phases and elements may have used any of our builds. Put on one zero, their energies agreed within 0.13 meV per atom in nine of ten, but about one magnetic run in fifty ended in another state."}}, "run_times": {"relaxation_and_ground_state": ["The learned potential PET-MAD, first guess at the structure, which DFT may not use (14 atoms): 13 s on 4 vCPUs (AMD EPYC).", "r²SCAN+rVV10 single point (14 atoms, 24 k-points, spin-polarised): 33 s on 4 vCPUs (Intel Xeon).", "r²SCAN+rVV10 single point (14 atoms, 90 k-points): 11 s on 16 vCPUs (Intel Xeon).", "r²SCAN+rVV10 relaxation (14 atoms, 24 k-points, 6 steps): 11 s on 16 vCPUs (Intel Xeon).", "r²SCAN+rVV10 single point with band energies, 3 runs (14 atoms, 24 k-points): from 7 s (bands at 72 k-points) to 11 s (bands at 20 k-points) on 16 vCPUs, summing to 26 s.", "Together these used 16 vCPU-minutes."]}}